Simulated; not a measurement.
{"what": "Modifying a surface, as before an etch: added O, on bare Ru(10-10)", "coverage": "12 O atoms in the cell, which is 13.1 per nm², or 3/2 for each (1×1) cell of the unreconstructed face", "series": "The coverage changes, through 1, 2, 4, 6, 8, 12, 16 and 24 in the cell.", "method": "Plane-wave PAW DFT in our DFT code, with a smooth cutoff centred on 570 eV, a shifted 3×4 mesh, a dipole correction, and Gaussian smearing of 0.2 eV, extrapolated to zero. Slabs and gases were relaxed in r²SCAN+rVV10. RPBE and rev-vdW-DF2 are single points on the r²SCAN+rVV10 structures and lattice, and of those only rev-vdW-DF2 has dispersion. The cell keeps the untreated lattice, so a modified layer can be strained. Energies have no zero-point, thermal or spin–orbit terms, and none is a barrier. Each slab's energy had a search for lower electronic states, spin-polarised ones included. Each gas is the lowest of a few shapes, in each functional's own lowest spin, which needn't be the measured ground state.", "starting_surface": "Ru₆₄, over 91.7 Å². The slab was cut from the bulk crystal, with 8 atomic layers. The lowest 2 are held at the bulk's places.", "search": "Basin hopping with short anneals, on the learned potentials PET-MAD-XS and PET-MAD-S (1.6), which have no spin, tried 17,906 structures, with the added atoms on the surface, in its bonds and beneath it. The lowest structures with other added elements were also tried here, first on a learned potential. The surface's own atoms could move, but none was added or lost. A structure didn't count if a molecule had come off, if two like added atoms had bonded, if one lay among the held atoms, or if it stood over 6 Å above the starting top. DFT calculated 16 of them and relaxed 9, with PET-MAD-S choosing the optimiser's steps. The lowest in this cell needn't be the real surface's form, nor one that it can reach.", "known_errors": "This kind's check against measurements passed for structures, and missed for energies and levels. In r²SCAN+rVV10, 25 bond lengths of adatoms on metals, Si and Ge were off by a mean 1.3% (0.03 Å), and the commonest site was right in all 30 layers, though for I on Ni(100) the lowest structure was a rebuilt one, and not the measured overlayer. It overbound H, O, Cl and I on metals by a mean 12% of the bond to the free atom (0.41 eV in 14 cases, against a mark of 8%), and by 28% in the four with a halogen. On those 14, rev-vdW-DF2 erred by 12% and RPBE by 5%. They take the lowest calculated coverage, which can be below the measured one. In r²SCAN+rVV10, eight changes of a work function, ionisation energy or electron affinity were off by a mean 38% (0.51 eV, against a mark of 25%), and 11 of 12 measured signs were right. The largest error was 87% (2.6 eV), for O on diamond, where the search found a rebuilt layer that the real surface needn't have. Against nine measured enthalpies of reactions among main-group gases, the bare electronic energies were off by a mean 2% (0.16 eV) in r²SCAN+rVV10, 8% in RPBE, 5% in rev-vdW-DF2 and 2% in HSE06. Against four of tungsten's fluorides, which also lack spin–orbit coupling, r²SCAN+rVV10 overbound by a mean 7% (0.9 eV). Removal energies haven't been checked against measurements, and aren't etch rates. They can jump by several eV between coverages, with how well the hole heals. Of about 1,600 whose remaining atoms another calculation also reached, a fifth were over 10% lower with the rest in its lowest known form. RPBE's removal energies can be far below the others'. In one test each on Si, TiN and HfO₂, relaxing the slabs in RPBE at its own volume raised them by 1, 5 and 19% (up to 0.65 eV), which closed under a fifth of that difference. A second search, twice as hard and from another seed, ended over 0.05 eV a cell above or below the first in 3 of 78 plain overlayers, and in 33 of 76 rebuilt layers. Those 33 differed by a median 3% of the mean reaction energy (0.04 eV), and four by over 10%. On the same structures and one k-point, VASP differed from our DFT code by a mean 0.7% in both 173 reaction energies (0.01 eV) and 100 removal energies (0.03 eV).", "doubts": ["Some of these results are doubtful; see the notes after them."], "lowest_structure_in_r²SCAN+rVV10": "The added atoms lie on the surface, and break none of its back bonds.", "reaction_energies_eV (negative is downhill)": [{"reaction": "1/2 O₂(g) → O(surface)", "mean_from_the_starting_surface": {"r²SCAN+rVV10": -2.44, "RPBE": -1.9, "rev-vdW-DF2": -2.39}, "methods_on_its_sign": "they agree", "mean_from_8_to_12_in_the_cell": {"r²SCAN+rVV10": -1.69, "RPBE": -1.17, "rev-vdW-DF2": -1.66}}, {"reaction": "O(g) → O(surface)", "mean_from_the_starting_surface": {"r²SCAN+rVV10": -5.27, "RPBE": -4.79, "rev-vdW-DF2": -5.47}, "methods_on_its_sign": "they agree"}, {"reaction": "H₂O(g) → O(surface) + H₂(g)", "mean_from_the_starting_surface": {"r²SCAN+rVV10": 0.05, "RPBE": 0.47, "rev-vdW-DF2": 0.03}, "methods_on_its_sign": "too near zero to tell"}], "taking_off_an_atom": {"about": "The energy to take one atom of the surface into the gas, alone or with ligands from within 5 Å. PET-MAD-S ranked up to 12 unlike atoms that have enough within that reach, mostly with only their own and the nearest others, and DFT relaxed what the easiest of those left behind. That had no further search, so each value is an upper bound on its reaction's energy in this cell. A lone atom was taken from a modified site. Bonds and moves are net changes, since a like atom can drop into the hole. Only these products were tried.", "from_this_surface": [{"leaves_as": "Ru(g)", "its_unpaired_electrons_in_r²SCAN+rVV10": 4, "energy_eV": {"r²SCAN+rVV10": 7.49, "RPBE": 7.12, "rev-vdW-DF2": 8.15}, "methods_on_the_sign": "they agree", "bonds_cut": {"Ru–Ru": 6, "Ru–O": 2}, "net_bonds_gained_by_the_rest": {"Ru–O": 4}, "atoms_tried": 4, "largest_move_of_the_rest_Å": 1.91, "doubts": ["Some of these results are doubtful; see the notes after them."], "notes_on_the_results": {"doubts": ["It's magnetic in r²SCAN+rVV10 (6.1 μB over all atoms) but hardly or not at all in RPBE, so that may be r²SCAN's known excess of magnetism."]}}, {"leaves_as": "RuO₃(g)", "its_unpaired_electrons_in_r²SCAN+rVV10": 0, "energy_eV": {"r²SCAN+rVV10": 6.27, "RPBE": 3.66, "rev-vdW-DF2": 5.63}, "methods_on_the_sign": "they agree", "bonds_cut": {"Ru–Ru": 6, "Ru–O": 5}, "its_ligands": "It had 2 of its 3 ligands, and took 1 from other atoms.", "atoms_tried": 6, "largest_move_of_the_rest_Å": 0.22, "doubts": ["Some of these results are doubtful; see the notes after them."], "notes_on_the_results": {"doubts": ["It's magnetic in r²SCAN+rVV10 (6.5 μB over all atoms) but hardly or not at all in RPBE, so that may be r²SCAN's known excess of magnetism."]}}, {"leaves_as": "RuO₄(g)", "its_unpaired_electrons_in_r²SCAN+rVV10": 0, "energy_eV": {"r²SCAN+rVV10": 6.67, "RPBE": 3.49, "rev-vdW-DF2": 5.84}, "methods_on_the_sign": "they agree", "bonds_cut": {"Ru–Ru": 6, "Ru–O": 8}, "its_ligands": "It had 2 of its 4 ligands, and took 2 from other atoms.", "atoms_tried": 6, "largest_move_of_the_rest_Å": 0.2, "doubts": ["Some of these results are doubtful; see the notes after them."], "with_the_rest_in_its_lowest_known_form": {"about": "Another calculation reached a lower structure of the remaining atoms, by taking Ru off the surface with added O (8 in the cell). Getting there from this one may take several hops, which weren't calculated, or only another order of the spins.", "energy_eV": {"r²SCAN+rVV10": 5.33, "RPBE": 2.2, "rev-vdW-DF2": 4.58}, "doubts": ["Some of these results are doubtful; see the notes after them."], "notes_on_the_results": {"doubts": ["It's magnetic in r²SCAN+rVV10 (6.7 μB over all atoms) but hardly or not at all in RPBE, so that may be r²SCAN's known excess of magnetism."]}}, "notes_on_the_results": {"doubts": ["It's magnetic in r²SCAN+rVV10 (6.7 μB over all atoms) but hardly or not at all in RPBE, so that may be r²SCAN's known excess of magnetism."]}}], "from_the_starting_surface": [{"leaves_as": "Ru(g)", "its_unpaired_electrons_in_r²SCAN+rVV10": 4, "energy_eV": {"r²SCAN+rVV10": 7.91, "RPBE": 6.92, "rev-vdW-DF2": 8.22}, "methods_on_the_sign": "they agree", "bonds_cut": {"Ru–Ru": 8}, "atoms_tried": 3, "largest_move_of_the_rest_Å": 0.07, "doubts": ["Some of these results are doubtful; see the notes after them."], "notes_on_the_results": {"doubts": ["It's magnetic in r²SCAN+rVV10 (13.0 μB over all atoms) but hardly or not at all in RPBE, so that may be r²SCAN's known excess of magnetism.", "In r²SCAN+rVV10 the program warned of: unconfirmed state.", "In RPBE the program warned of: unconfirmed state.", "In rev-vdW-DF2 the program warned of: unconfirmed state."]}}]}, "the_modified_layer": {"about": "All in r²SCAN+rVV10, as means over each group. For the surface's own atoms, two numbers are the values before and after the modification. Bonds are judged by distance. A back bond joins two of the starting surface's atoms, other than H and terminal groups, and counts as broken once it's 25% longer or another atom has gone into it. ICOHP (more negative for a stronger covalent bond, and not a bond energy) and the bond order ICOBI come from our DFT code's own, still provisional projection, and compare only between bonds of the same elements. Bader's charges are left out where their basins are in doubt. Löwdin's depend on the projection, and show only trends.", "added_atoms": [{"atoms": "4 O, bonded to 3 Ru", "height_over_those_Å": 1.23, "Bader_charge_e": -0.82, "Löwdin_charge_e": -0.59, "O–Ru": {"length_Å": 2.004, "ICOHP_eV": -3.32, "ICOBI": 0.47}}, {"atoms": "4 O, bonded to 2 Ru", "height_over_those_Å": 1.34, "Bader_charge_e": -0.71, "Löwdin_charge_e": -0.52, "O–Ru": {"length_Å": 1.907, "ICOHP_eV": -4.57, "ICOBI": 0.68}}, {"atoms": "4 O, bonded to 3 Ru", "height_over_those_Å": 1.2, "Bader_charge_e": -0.79, "Löwdin_charge_e": -0.56, "O–Ru": {"length_Å": 1.99, "ICOHP_eV": -3.45, "ICOBI": 0.48}}], "lowest_and_highest_added_atom_over_the_starting_top_Å": [0.86, 1.65], "mean_distance_to_the_nearest_like_added_atom_Å": {"O": 2.7}, "the_surface's_atoms": [{"atoms": "4 Ru, bonded to 1 O of the added atoms", "rise_Å": -0.06, "Bader_charge_e": [-0.03, 0.27], "change_of_Löwdin_charge_e": 0.26, "back_bonds_an_atom": {"before": 10.0, "kept": 10.0}, "kept_back_bonds": {"to": "Ru", "length_Å": [2.642, 2.634], "ICOHP_eV": [-1.56, -1.52], "ICOBI": [0.337, 0.322]}}, {"atoms": "8 Ru, bonded to 2 O of the added atoms", "rise_Å": 0.19, "Bader_charge_e": [-0.04, 0.6], "change_of_Löwdin_charge_e": 0.49, "size_of_the_Hirshfeld_moment_μB": [0.38, 0.01], "back_bonds_an_atom": {"before": 9.0, "kept": 9.0}, "kept_back_bonds": {"to": "Ru", "length_Å": [2.635, 2.713], "ICOHP_eV": [-1.6, -1.26], "ICOBI": [0.359, 0.288]}}, {"atoms": "4 Ru, bonded to 3 O of the added atoms", "rise_Å": 0.05, "Bader_charge_e": [-0.04, 0.84], "change_of_Löwdin_charge_e": 0.64, "size_of_the_Hirshfeld_moment_μB": [0.75, 0.03], "back_bonds_an_atom": {"before": 8.0, "kept": 8.0}, "kept_back_bonds": {"to": "Ru", "length_Å": [2.627, 2.675], "ICOHP_eV": [-1.64, -1.19], "ICOBI": [0.386, 0.279]}}], "broken_back_bonds_in_the_cell": 0, "the_cell's_net_and_summed_absolute_moments_μB": {"before": [-0.0, 13.8], "after": [0.0, 6.3], "note": "5.8 of that last sum lies on the held atoms at the slab's back, and not in the modified layer."}}, "levels_eV": {"work_function_before_and_after": {"r²SCAN+rVV10": [4.86, 6.99], "RPBE": [4.57, 6.56], "rev-vdW-DF2": [5.01, 6.97]}, "its_change": {"r²SCAN+rVV10": 2.13, "RPBE": 1.99, "rev-vdW-DF2": 1.96}}, "other_structures": {"others_that_r²SCAN+rVV10_relaxed_to_within_0.01_to_0.2_eV_a_cell": 1, "some_with_other_sites_or_bonds (which needn't be the next lowest)": [{"r²SCAN+rVV10_energy_above_this_one_eV_a_cell": 0.2, "added_atoms": "9 O bonded to 3 Ru; 3 O bonded to 2 Ru. Broken bonds of the surface's own: 0."}, {"r²SCAN+rVV10_energy_above_this_one_eV_a_cell": 1.37, "added_atoms": "4 O bonded to 3 Ru; 4 O bonded to 3 Ru, with at least one of those over 0.6 Å above it; 3 O bonded to 2 Ru; 1 O bonded to 1 Ru. Broken bonds of the surface's own: 6."}]}, "structure": {"about": "Relaxed in r²SCAN+rVV10, in Cartesian Å, and without its 32 deepest atoms.", "cell": [[10.788, 0.0, 0.0], [0.0, 8.504, 0.0], [0.0, 0.0, 27.0]], "added": ["O 9.44 3.47 11.28", "O 4.05 3.47 11.28", "O 1.35 3.47 11.25", "O 6.74 3.47 11.25", "O 9.44 6.33 10.63", "O 4.05 6.33 10.63", "O 1.35 6.31 10.63", "O 6.74 6.31 10.63", "O 0.00 0.73 10.50", "O 5.40 0.73 10.50", "O 8.09 0.73 10.50", "O 2.70 0.73 10.50"], "others": ["Ru 10.77 3.33 9.92", "Ru 2.72 3.33 9.92", "Ru 5.37 3.33 9.92", "Ru 8.11 3.33 9.92", "Ru 2.69 7.42 9.69", "Ru 8.09 7.42 9.69", "Ru 0.00 7.42 9.69", "Ru 5.40 7.42 9.69", "Ru 9.44 1.13 9.06", "Ru 4.05 1.13 9.06", "Ru 6.74 1.13 9.06", "Ru 1.35 1.13 9.06", "Ru 9.44 5.29 8.90", "Ru 4.05 5.29 8.90", "Ru 1.35 5.28 8.89", "Ru 6.74 5.28 8.89", "Ru 9.44 3.16 7.43", "Ru 4.05 3.16 7.43", "Ru 6.74 3.16 7.42", "Ru 1.35 3.16 7.42", "Ru 6.74 7.46 7.36", "Ru 1.35 7.46 7.36", "Ru 9.44 7.46 7.36", "Ru 4.05 7.46 7.36", "Ru 5.39 5.31 6.65", "Ru 8.09 5.31 6.65", "Ru 10.79 5.31 6.65", "Ru 2.70 5.31 6.65", "Ru 8.09 1.08 6.61", "Ru 2.70 1.08 6.61", "Ru 5.39 1.08 6.61", "Ru 10.79 1.08 6.61"]}, "notes_on_the_results": {"doubts": ["It's magnetic in r²SCAN+rVV10 (6.3 μB over all atoms) but hardly or not at all in RPBE, so that may be r²SCAN's known excess of magnetism.", "Of the starting surface: It's magnetic in r²SCAN+rVV10 (13.8 μB over all atoms) but hardly or not at all in RPBE, so that may be r²SCAN's known excess of magnetism."]}, "run_times": ["r²SCAN+rVV10 relaxation of the starting surface in our DFT code, with other functionals' single points (64 atoms): 5,924 s on 16 vCPUs (AMD EPYC).", "r²SCAN+rVV10 relaxations of a gas in our DFT code, with other functionals' single points, 7 runs (1 to 5 atoms): 29 to 1,510 s each on 8 vCPUs (AMD EPYC).", "relaxations with the treatment undone, on the learned potential PET-MAD-S (1.6): 33 s on 32 vCPUs (AMD EPYC).", "r²SCAN+rVV10 relaxations of the surfaces that products leave behind, in our DFT code, with other functionals' single points, 2 runs (63 to 75 atoms): 2,002 to 7,386 s each on 32 vCPUs (AMD EPYC).", "basin hopping on the learned potentials PET-MAD-XS and PET-MAD-S (1.6), 2 runs (76 atoms): 1,009 to 1,533 s each on 16 vCPUs (AMD EPYC, Intel Xeon).", "r²SCAN+rVV10 relaxations of a coverage's candidates in our DFT code, with other functionals' single points (76 atoms): 8,799 s on 32 vCPUs (AMD EPYC).", "relaxations with a learned potential, and not DFT (76 atoms): 2 s on one shared H100."]}